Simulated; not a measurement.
{"subject": "Diffusion of Pd along the coincidence interface of Cu(111) with N-terminated wurtzite AlN(000-1)", "series": ["Solutes and the host's own atoms diffusing along the coincidence interface of Cu(111) with N-terminated wurtzite AlN(000-1), in which the moving element changes", "Diffusion of Pd along interfaces of Cu (fcc), in which the liner or cap changes"], "method": "Plane-wave PAW r²SCAN, at a cutoff of 510 eV, with no spin–orbit coupling, zero-point energy, tunnelling or entropy. The periodic cell has 160 sites and one defect, 9.1 Å from its images. Its size is fixed, as are the atoms at its second interface, 14.5 Å away through the Cu and 10.2 Å on the other side. The perfect crystal's cell has 108 sites, and meshes that are about as dense. A learned potential proposed the defect's forms and the hops between them, some of several atoms at once, from 4.5 Å into the Cu, where heights are negative, to 1.0 Å beyond the interface. The guest wasn't tried on the sites of the AlN or inside that, where it may lie lower. An optimiser of ours then relaxed on r²SCAN's forces the forms that might be lowest, and the forms and saddles of the lowest routes, aiming at 0.03 eV/Å, on 6 k-points and with a Gaussian smearing of 0.25 eV. Those runs had no spin. It passed by those of the host's hops that the potential, corrected by the case's DFT results, put about 0.3 eV or more under their route's top. Hops in which atoms pass from site to site in a ring round the cell were left out. Each relaxed hop was traced from end to end, in steps that move no atom by more than about 1 Å, so a short one may have no points but its ends and its top. No frequencies were calculated. Each energy is a single point on 34 k-points, with a search for lower electronic states, extrapolated from a smearing of 0.15 eV. There the program solves a few k-points and interpolates to the rest, and the search's trials take a coarser mesh. The other methods are such single points on r²SCAN's deciding structures, on 34 k-points, scaled to their own volume of Cu: PBEsol (480 eV, lengths × 0.9964) and RPBE (480 eV, lengths × 1.0269). Lengths, charges and moments are r²SCAN's. A route is a chain of hops that carries Pd on without end, at least partly along the named direction, and its migration barrier is its highest point over that defect's lowest form. A guest and its vacancy or extra atom travel together, within about half the cell's width, so routes on which they part are left out. Each activation energy counts from the lowest state in its own cell, so where the interface binds the mover it can have a higher one than the crystal and still carry more. An activation energy adds the cost of forming that defect from the lowest state of Pd in the same cell, with the host's atoms taken from or given to the perfect crystal.", "known_errors": "In random cases without a gap, a second search, twice as hard and on another potential, changed the easiest direction's value by 0.03 eV on average (2% of the mean value), and by over 0.1 eV in 4 of 32, and the other direction's by 0.02 eV on average (1% of the mean value), and by over 0.1 eV in 3 of 32. In tests, mostly of metals' grain boundaries, a new search in a cell of about twice the area changed the easiest direction's value by 0.15 eV on average (8% of the mean value), and by over 0.1 eV in 7 of 12, and the other direction's by 0.13 eV on average (6% of the mean value), and by over 0.1 eV in 3 of 11. One ordered boundary or interface at 0 K isn't a real one, which is more disordered and has many routes.", "lab_check": "This sort missed its lab check, of activation energies along wires' interfaces. Differences between liners or caps were off by 0.39 eV, or 128% of their measured size. Real liners and caps are often amorphous, and ours are crystals.", "clean_interface": {"method": "r²SCAN", "surface_cells_of_wire_and_partner": [13, 9], "angle_between_their_shortest_lattice_vectors_deg": 13.9, "wire_strain_percent": 0, "partner_principal_strains_percent": [-2.2, -2.2], "wire_thickness_A": 14.5, "partner_thickness_A": 10.3, "wire_atoms_in_a_full_layer": 13, "wire_atoms_added_at_the_interface": -3, "wires_outer_layers": [{"atoms": 10, "spacing_from_the_partners_first_layer_A": 1.85}], "pairs_across_the_interface": {"Cu-Al": {"shortest_A": 2.76, "within_3.04_A": {"pairs_per_nm2": 25.0, "mean_A": 2.9}}, "Cu-N": {"shortest_A": 1.92, "within_2.44_A": {"pairs_per_nm2": 16.7, "mean_A": 2.06}}}, "work_of_parting_one_layer_within_the_wire_J_m2": 3.4, "found_by": "learned potentials' searches over translations and the number of the wire's atoms, with the lowest forms relaxed in r²SCAN. The orientation and termination were chosen, and the interface was kept sharp."}, "in_the_perfect_crystal": [{"defect": "Pd on a site", "searched": {"PET-MAD": {"starts": 5, "forms": 1}, "r²SCAN": {"forms": 1}}, "forms": [{"form": "A", "Pd": {"neighbours_A": {"Cu": [2.57, 2.57, 2.57, 2.57, 2.57, 2.57, 2.57, 2.57, 2.57, 2.57, 2.57, 2.58]}, "next_atom_beyond_those_A": 3.57, "Voronoi_volume_A3": 12.0, "from_the_nearest_Cu_site_A": 0.0, "Bader_charge_e": -0.41}, "over_the_lowest_form_eV": {"r²SCAN": 0.0}}], "lowest_form_over_the_lowest_state_of_Pd_here_eV": {"r²SCAN": 0.0, "PBEsol": 0.0, "RPBE": 0.0}}, {"defect": "Pd in place of Cu, with one Cu vacancy", "searched": {"PET-MAD": {"starts": 20, "forms": 6, "paths": 8}, "r²SCAN": {"forms": 6, "paths": 2}}, "forms": [{"form": "A", "Pd": {"neighbours_A": {"Cu": [2.53, 2.54, 2.54, 2.54, 2.56, 2.56, 2.59, 2.6, 2.6, 2.6, 2.62]}, "next_atom_beyond_those_A": 3.48, "Voronoi_volume_A3": 13.0, "from_the_nearest_Cu_site_A": 0.08, "Bader_charge_e": -0.4}, "emptiest_Cu_site_before_it_was_emptied": {"neighbours_A": {"Cu": [2.53, 2.53, 2.53, 2.53, 2.53, 2.53, 2.53, 2.53, 2.53, 2.53, 2.53, 2.53]}, "next_atom_beyond_those_A": 3.58, "Voronoi_volume_A3": 11.4}, "nearest_atom_to_that_site_now_A": 2.44, "Pd_to_that_A": 2.44, "over_the_lowest_form_eV": {"r²SCAN": 0.0}}, {"form": "B", "Pd": {"neighbours_A": {"Cu": [2.57, 2.57, 2.57, 2.57, 2.57, 2.57, 2.57, 2.58, 2.58, 2.58, 2.58, 2.58]}, "next_atom_beyond_those_A": 3.57, "Voronoi_volume_A3": 12.1, "from_the_nearest_Cu_site_A": 0.01, "Bader_charge_e": -0.41}, "emptiest_Cu_site_before_it_was_emptied": {"neighbours_A": {"Cu": [2.53, 2.53, 2.53, 2.53, 2.53, 2.53, 2.53, 2.53, 2.53, 2.53, 2.53, 2.53]}, "next_atom_beyond_those_A": 3.58, "Voronoi_volume_A3": 11.4}, "nearest_atom_to_that_site_now_A": 2.48, "Pd_to_that_A": 6.68, "over_the_lowest_form_eV": {"r²SCAN": 0.02}}, {"form": "C", "Pd": {"neighbours_A": {"Cu": [2.56, 2.56, 2.56, 2.56, 2.57, 2.57, 2.57, 2.57, 2.57, 2.57, 2.57, 2.57]}, "next_atom_beyond_those_A": 3.57, "Voronoi_volume_A3": 12.0, "from_the_nearest_Cu_site_A": 0.01, "Bader_charge_e": -0.43}, "emptiest_Cu_site_before_it_was_emptied": {"neighbours_A": {"Cu": [2.53, 2.53, 2.53, 2.53, 2.53, 2.53, 2.53, 2.53, 2.53, 2.53, 2.53, 2.53]}, "next_atom_beyond_those_A": 3.58, "Voronoi_volume_A3": 11.4}, "nearest_atom_to_that_site_now_A": 2.5, "Pd_to_that_A": 3.57, "over_the_lowest_form_eV": {"r²SCAN": 0.04}}], "lowest_form_over_the_lowest_state_of_Pd_here_eV": {"r²SCAN": 1.12, "PBEsol": 1.23, "RPBE": 0.98}, "main_hops": [{"hop": 1, "between_forms": ["A", "A"], "atoms_that_move_A": [["Pd", 2.36]], "Pd_at_the_top": {"neighbours_A": {"Cu": [2.42, 2.42, 2.42, 2.42, 2.74, 2.74, 2.74, 2.74]}, "next_atom_beyond_those_A": 3.29, "Voronoi_volume_A3": 15.0, "Bader_charge_e": -0.29}, "top_over_its_two_ends_eV": {"r²SCAN": [0.95, 0.95]}, "top_over_the_lowest_form_eV": {"r²SCAN": 0.95}}], "lowest_route_in_any_direction": {"hops_in_a_repeat": 5, "repeat_A": 2.53, "highest_hop": 1, "migration_barrier_eV": {"r²SCAN": 0.95, "PBEsol": 0.98, "RPBE": 0.84}}}, {"defect": "Pd as an interstitial, or on a site beside an interstitial Cu atom", "not_calculated": "The learned potential put this defect's forms, and any routes that it found, over 1 eV above another's."}], "at_the_interface": [{"defect": "Pd on a site", "searched": {"PET-MAD": {"starts": 25, "forms": 9}, "r²SCAN": {"forms": 5}}, "forms": [{"form": "A", "Pd": {"height_A": -2.94, "neighbours_A": {"Cu": [2.54, 2.54, 2.54, 2.54, 2.54, 2.55, 2.58, 2.58, 2.58, 2.6, 2.6, 2.6]}, "next_atom_beyond_those_A": 3.58, "Voronoi_volume_A3": 11.9, "from_the_nearest_Cu_site_A": 0.02, "Bader_charge_e": -0.46}, "over_the_lowest_form_eV": {"r²SCAN": 0.0}}, {"form": "B", "Pd": {"height_A": -2.95, "neighbours_A": {"Cu": [2.52, 2.53, 2.56, 2.56, 2.56, 2.56, 2.57, 2.58, 2.58, 2.59, 2.59, 2.63]}, "next_atom_beyond_those_A": 3.53, "Voronoi_volume_A3": 12.0, "from_the_nearest_Cu_site_A": 0.02, "Bader_charge_e": -0.45}, "over_the_lowest_form_eV": {"r²SCAN": 0.02}}, {"form": "C", "Pd": {"height_A": -2.83, "neighbours_A": {"Cu": [2.51, 2.53, 2.54, 2.56, 2.58, 2.59, 2.59, 2.6, 2.62, 2.62, 2.65]}, "next_atom_beyond_those_A": 3.3, "Voronoi_volume_A3": 12.9, "from_the_nearest_Cu_site_A": 0.09, "Bader_charge_e": -0.37}, "over_the_lowest_form_eV": {"r²SCAN": 0.05}}], "lowest_form_over_the_lowest_state_of_Pd_here_eV": {"r²SCAN": 0.0, "PBEsol": 0.07, "RPBE": 0.0}}, {"defect": "Pd in place of Cu, with one Cu vacancy", "searched": {"PET-MAD": {"starts": 192, "forms": 138, "paths": 329}, "r²SCAN": {"forms": 17, "paths": 9, "further_tops_looked_at": 4}}, "forms": [{"form": "A", "Pd": {"height_A": -2.92, "neighbours_A": {"Cu": [2.52, 2.53, 2.56, 2.57, 2.57, 2.58, 2.58, 2.58, 2.59, 2.6, 2.61, 2.64]}, "next_atom_beyond_those_A": 3.53, "Voronoi_volume_A3": 12.1, "from_the_nearest_Cu_site_A": 0.01, "Bader_charge_e": -0.44}, "emptiest_Cu_site_before_it_was_emptied": {"height_A": -0.8, "neighbours_A": {"N": [2.41, 2.41, 2.41], "Cu": [2.44, 2.44, 2.44, 2.55, 2.55, 2.55], "Al": [2.88, 2.88, 2.88]}, "next_atom_beyond_those_A": 3.63, "Voronoi_volume_A3": 13.0}, "nearest_atom_to_that_site_now_A": 2.28, "Pd_to_that_A": 4.39, "over_the_lowest_form_eV": {"r²SCAN": 0.0}}, {"form": "B", "Pd": {"height_A": -2.93, "neighbours_A": {"Cu": [2.54, 2.54, 2.54, 2.54, 2.55, 2.55, 2.58, 2.58, 2.58, 2.61, 2.61, 2.61]}, "next_atom_beyond_those_A": 3.58, "Voronoi_volume_A3": 12.0, "from_the_nearest_Cu_site_A": 0.01, "Bader_charge_e": -0.46}, "emptiest_Cu_site_before_it_was_emptied": {"height_A": -0.8, "neighbours_A": {"N": [2.41, 2.41, 2.41], "Cu": [2.44, 2.44, 2.44, 2.55, 2.55, 2.55], "Al": [2.88, 2.88, 2.88]}, "next_atom_beyond_those_A": 3.63, "Voronoi_volume_A3": 13.0}, "nearest_atom_to_that_site_now_A": 2.29, "Pd_to_that_A": 5.68, "over_the_lowest_form_eV": {"r²SCAN": 0.01}}, {"form": "C", "Pd": {"height_A": -2.87, "neighbours_A": {"Cu": [2.48, 2.53, 2.54, 2.56, 2.58, 2.59, 2.61, 2.61, 2.61, 2.62, 2.64]}, "next_atom_beyond_those_A": 3.25, "Voronoi_volume_A3": 12.8, "from_the_nearest_Cu_site_A": 0.1, "Bader_charge_e": -0.41}, "emptiest_Cu_site_before_it_was_emptied": {"height_A": -0.8, "neighbours_A": {"N": [2.41, 2.41, 2.41], "Cu": [2.44, 2.44, 2.44, 2.55, 2.55, 2.55], "Al": [2.88, 2.88, 2.88]}, "next_atom_beyond_those_A": 3.63, "Voronoi_volume_A3": 13.0}, "nearest_atom_to_that_site_now_A": 2.27, "Pd_to_that_A": 3.58, "over_the_lowest_form_eV": {"r²SCAN": 0.05}}, {"form": "D", "Pd": {"height_A": -2.85, "neighbours_A": {"Cu": [2.47, 2.51, 2.52, 2.57, 2.57, 2.58, 2.62, 2.65, 2.67, 2.69]}, "next_atom_beyond_those_A": 3.08, "Voronoi_volume_A3": 13.6, "from_the_nearest_Cu_site_A": 0.14, "Bader_charge_e": -0.38}, "emptiest_Cu_site_before_it_was_emptied": {"height_A": -2.9, "neighbours_A": {"Cu": [2.42, 2.5, 2.51, 2.51, 2.51, 2.53, 2.55, 2.55, 2.55, 2.55, 2.57]}, "next_atom_beyond_those_A": 3.43, "Voronoi_volume_A3": 12.1}, "nearest_atom_to_that_site_now_A": 2.02, "Pd_to_that_A": 2.49, "over_the_lowest_form_eV": {"r²SCAN": 0.79}}, {"form": "E", "Pd": {"height_A": -2.89, "neighbours_A": {"Cu": [2.49, 2.51, 2.53, 2.53, 2.53, 2.56, 2.62, 2.63, 2.64, 2.66]}, "next_atom_beyond_those_A": 3.39, "Voronoi_volume_A3": 14.0, "from_the_nearest_Cu_site_A": 0.44, "Bader_charge_e": -0.37}, "emptiest_Cu_site_before_it_was_emptied": {"height_A": -2.97, "neighbours_A": {"Cu": [2.39, 2.49, 2.5, 2.5, 2.5, 2.5, 2.52, 2.54, 2.55, 2.55, 2.57]}, "next_atom_beyond_those_A": 3.38, "Voronoi_volume_A3": 11.7}, "nearest_atom_to_that_site_now_A": 2.13, "Pd_to_that_A": 2.14, "host_atoms_well_off_their_sites": 1, "over_the_lowest_form_eV": {"r²SCAN": 0.91}}], "lowest_form_over_the_lowest_state_of_Pd_here_eV": {"r²SCAN": 0.39, "PBEsol": 0.55, "RPBE": 0.11}, "main_hops": [{"hop": 1, "between_forms": ["one that isn't listed", "one that isn't listed"], "atoms_that_move_A": [["Cu", 2.65], ["Pd", 2.34]], "Pd_at_the_top": {"height_A": -2.77, "neighbours_A": {"Cu": [2.39, 2.45, 2.5, 2.58, 2.6, 2.6, 2.75, 2.81]}, "next_atom_beyond_those_A": 3.1, "Voronoi_volume_A3": 15.3, "Bader_charge_e": -0.3}, "top_over_the_lowest_form_eV": {"r²SCAN": 1.32}}, {"hop": 2, "between_forms": ["E", "D"], "atoms_that_move_A": [["Pd", 2.08], ["Cu", 1.43], ["Cu", 0.81]], "Pd_at_the_top": {"height_A": -2.68, "neighbours_A": {"Cu": [2.38, 2.44, 2.51, 2.6, 2.61, 2.62, 2.85, 2.89]}, "next_atom_beyond_those_A": 3.23, "Voronoi_volume_A3": 15.5, "Bader_charge_e": -0.29}, "top_over_its_two_ends_eV": {"r²SCAN": [0.48, 0.59]}, "top_over_the_lowest_form_eV": {"r²SCAN": 1.39}}], "lowest_route_along_[-101]": {"hops_in_a_repeat": 22, "repeat_A": {"[-101]": 6.32, "[1-21]": 6.57}, "highest_hop": 2, "migration_barrier_eV": {"r²SCAN": 1.39, "PBEsol": 1.37, "RPBE": 1.59}}, "lowest_route_along_[1-21]": {"hops_in_a_repeat": 22, "repeat_A": {"[-101]": 6.32, "[1-21]": 6.57}, "highest_hop": 2, "migration_barrier_eV": {"r²SCAN": 1.39, "PBEsol": 1.37, "RPBE": 1.59}}}, {"defect": "Pd as an interstitial, or on a site beside an interstitial Cu atom", "searched": {"PET-MAD": {"starts": 212, "forms": 105, "paths": 922}, "r²SCAN": {"forms": 35, "paths": 17, "further_tops_looked_at": 41}}, "forms": [{"form": "A", "Pd": {"height_A": -2.96, "neighbours_A": {"Cu": [2.52, 2.54, 2.55, 2.55, 2.55, 2.57, 2.57, 2.58, 2.59, 2.59, 2.6, 2.6]}, "next_atom_beyond_those_A": 3.53, "Voronoi_volume_A3": 12.0, "from_the_nearest_Cu_site_A": 0.21, "Bader_charge_e": -0.44}, "Cu_atom_farthest_off_a_site": {"height_A": -0.87, "neighbours_A": {"N": [2.31, 2.35], "Cu": [2.37, 2.44, 2.49, 2.53, 2.53, 2.53, 2.53, 2.65], "Al": [2.66]}, "next_atom_beyond_those_A": 3.02, "Voronoi_volume_A3": 11.7, "from_the_nearest_Cu_site_A": 1.59}, "Pd_to_that_A": 4.41, "host_atoms_well_off_their_sites": 3, "over_the_lowest_form_eV": {"r²SCAN": 0.0}}, {"form": "B", "Pd": {"height_A": -2.95, "neighbours_A": {"Cu": [2.52, 2.55, 2.55, 2.56, 2.56, 2.57, 2.57, 2.58, 2.58, 2.58, 2.59, 2.63]}, "next_atom_beyond_those_A": 3.54, "Voronoi_volume_A3": 12.0, "from_the_nearest_Cu_site_A": 0.2, "Bader_charge_e": -0.42}, "Cu_atom_farthest_off_a_site": {"height_A": -0.88, "neighbours_A": {"N": [2.31, 2.37], "Cu": [2.37, 2.44, 2.49, 2.52, 2.53, 2.53, 2.54, 2.63], "Al": [2.66]}, "next_atom_beyond_those_A": 3.03, "Voronoi_volume_A3": 11.7, "from_the_nearest_Cu_site_A": 1.58}, "Pd_to_that_A": 3.54, "host_atoms_well_off_their_sites": 3, "over_the_lowest_form_eV": {"r²SCAN": 0.03}}, {"form": "C", "Pd": {"height_A": -2.91, "neighbours_A": {"Cu": [2.55, 2.55, 2.56, 2.56, 2.57, 2.57, 2.58, 2.58, 2.58, 2.58, 2.58, 2.6]}, "next_atom_beyond_those_A": 3.51, "Voronoi_volume_A3": 12.0, "from_the_nearest_Cu_site_A": 0.24, "Bader_charge_e": -0.39}, "Cu_atom_farthest_off_a_site": {"height_A": -0.82, "neighbours_A": {"N": [2.24, 2.35], "Cu": [2.37, 2.51, 2.53, 2.57, 2.6, 2.6, 2.64], "Pd": [2.55], "Al": [2.62]}, "next_atom_beyond_those_A": 2.97, "Voronoi_volume_A3": 11.9, "from_the_nearest_Cu_site_A": 1.56}, "Pd_to_that_A": 2.55, "host_atoms_well_off_their_sites": 3, "over_the_lowest_form_eV": {"r²SCAN": 0.05}}, {"form": "D", "Pd": {"height_A": -1.01, "neighbours_A": {"N": [2.1], "Cu": [2.5, 2.5, 2.55, 2.61, 2.64, 2.66, 2.7, 2.72, 2.72]}, "next_atom_beyond_those_A": 3.03, "Voronoi_volume_A3": 12.6, "from_the_nearest_Cu_site_A": 0.17, "Bader_charge_e": -0.15}, "Cu_atom_farthest_off_a_site": {"height_A": -0.87, "neighbours_A": {"N": [2.31, 2.35], "Cu": [2.37, 2.45, 2.49, 2.51, 2.52, 2.52, 2.55, 2.65], "Al": [2.66]}, "next_atom_beyond_those_A": 3.01, "Voronoi_volume_A3": 11.7, "from_the_nearest_Cu_site_A": 1.59}, "Pd_to_that_A": 4.3, "host_atoms_well_off_their_sites": 3, "over_the_lowest_form_eV": {"r²SCAN": 0.38}}, {"form": "E", "Pd": {"height_A": -1.07, "neighbours_A": {"N": [2.09], "Cu": [2.46, 2.5, 2.51, 2.73, 2.76, 2.76]}, "next_atom_beyond_those_A": 3.04, "Voronoi_volume_A3": 15.6, "from_the_nearest_Cu_site_A": 0.17, "Bader_charge_e": -0.1}, "Cu_atom_farthest_off_a_site": {"height_A": -0.87, "neighbours_A": {"N": [2.3, 2.34], "Cu": [2.38, 2.45, 2.49, 2.53, 2.53, 2.54, 2.54, 2.64], "Al": [2.65]}, "next_atom_beyond_those_A": 3.02, "Voronoi_volume_A3": 11.7, "from_the_nearest_Cu_site_A": 1.59}, "Pd_to_that_A": 3.92, "host_atoms_well_off_their_sites": 3, "over_the_lowest_form_eV": {"r²SCAN": 0.52}}, {"form": "F", "Pd": {"height_A": -1.0, "neighbours_A": {"N": [2.1], "Cu": [2.49, 2.51, 2.52, 2.57, 2.59, 2.61, 2.62, 2.65]}, "next_atom_beyond_those_A": 2.97, "Voronoi_volume_A3": 12.7, "from_the_nearest_Cu_site_A": 0.32, "Bader_charge_e": -0.18}, "Cu_atom_farthest_off_a_site": {"height_A": -0.89, "neighbours_A": {"N": [2.28, 2.36], "Cu": [2.37, 2.37, 2.49, 2.49, 2.53, 2.59, 2.64], "Al": [2.59]}, "next_atom_beyond_those_A": 3.05, "Voronoi_volume_A3": 12.0, "from_the_nearest_Cu_site_A": 1.66}, "Pd_to_that_A": 4.37, "host_atoms_well_off_their_sites": 5, "over_the_lowest_form_eV": {"r²SCAN": 0.74}}, {"form": "G", "Pd": {"height_A": -1.01, "neighbours_A": {"N": [2.43, 2.62, 2.87], "Cu": [2.47, 2.48, 2.49, 2.49, 2.51, 2.53, 2.62, 2.62], "Al": [2.57]}, "next_atom_beyond_those_A": 3.49, "Voronoi_volume_A3": 12.3, "from_the_nearest_Cu_site_A": 1.42, "Bader_charge_e": -0.19}, "Cu_atom_farthest_off_a_site": {"height_A": -0.87, "neighbours_A": {"N": [2.25, 2.38], "Cu": [2.36, 2.37, 2.52, 2.53, 2.55, 2.57, 2.63], "Al": [2.62]}, "next_atom_beyond_those_A": 2.92, "Voronoi_volume_A3": 12.0, "from_the_nearest_Cu_site_A": 1.51}, "Pd_to_that_A": 4.46, "host_atoms_well_off_their_sites": 4, "over_the_lowest_form_eV": {"r²SCAN": 0.84}}], "lowest_form_over_the_lowest_state_of_Pd_here_eV": {"r²SCAN": 0.07, "PBEsol": 0.0, "RPBE": 0.22}, "main_hops": [{"hop": 1, "between_forms": ["one that isn't listed", "one that isn't listed"], "atoms_that_move_A": [["Cu", 2.1]], "Cu_at_the_top": {"height_A": -0.94, "neighbours_A": {"N": [1.99], "Cu": [2.32, 2.33, 2.35]}, "next_atom_beyond_those_A": 2.59, "Voronoi_volume_A3": 13.6, "Bader_charge_e": 0.28}, "top_over_the_lowest_form_eV": {"r²SCAN": 1.03}}, {"hop": 2, "between_forms": ["one that isn't listed", "one that isn't listed"], "atoms_that_move_A": [["Cu", 2.3]], "Cu_at_the_top": {"height_A": -0.93, "neighbours_A": {"N": [2.0], "Cu": [2.36, 2.36, 2.36, 2.58, 2.67, 2.69]}, "next_atom_beyond_those_A": 2.73, "Voronoi_volume_A3": 12.7, "Bader_charge_e": 0.27}, "top_over_the_lowest_form_eV": {"r²SCAN": 1.04}}, {"hop": 3, "between_forms": ["G", "E"], "atoms_that_move_A": [["Cu", 2.33], ["Cu", 2.18], ["Pd", 1.67]], "Pd_at_the_top": {"height_A": -1.04, "neighbours_A": {"N": [2.16], "Cu": [2.45, 2.46, 2.54, 2.57, 2.64, 2.83, 2.85, 2.87], "Al": [2.79]}, "next_atom_beyond_those_A": 3.03, "Voronoi_volume_A3": 13.7, "Bader_charge_e": -0.13}, "top_over_its_two_ends_eV": {"r²SCAN": [0.23, 0.55]}, "top_over_the_lowest_form_eV": {"r²SCAN": 1.07}}, {"hop": 4, "between_forms": ["F", "D"], "atoms_that_move_A": [["Cu", 2.25], ["Cu", 1.74]], "Cu_at_the_top": {"height_A": -0.91, "neighbours_A": {"N": [1.97], "Cu": [2.33, 2.36, 2.58], "Pd": [2.43]}, "next_atom_beyond_those_A": 2.73, "Voronoi_volume_A3": 13.3, "Bader_charge_e": 0.31}, "top_over_its_two_ends_eV": {"r²SCAN": [0.35, 0.7]}, "top_over_the_lowest_form_eV": {"r²SCAN": 1.08}}], "lowest_route_along_[-101]": {"highest_hop": 4, "migration_barrier_eV": {"r²SCAN": 1.08, "PBEsol": 1.12, "RPBE": 1.01}}, "lowest_route_along_[1-21]": {"highest_hop": 4, "migration_barrier_eV": {"r²SCAN": 1.08, "PBEsol": 1.12, "RPBE": 1.01}}}], "result": {"in the perfect crystal": {"carried_in_r²SCAN_by": "Pd in place of Cu, with one Cu vacancy", "activation_energy_eV": {"r²SCAN": 2.07, "PBEsol": 2.21, "RPBE": 1.82}}, "along [-101]": {"carried_in_r²SCAN_by": "Pd as an interstitial, or on a site beside an interstitial Cu atom", "activation_energy_eV": {"r²SCAN": 1.15, "PBEsol": 1.12, "RPBE": 1.23}}, "along [1-21]": {"carried_in_r²SCAN_by": "Pd as an interstitial, or on a site beside an interstitial Cu atom", "activation_energy_eV": {"r²SCAN": 1.15, "PBEsol": 1.12, "RPBE": 1.23}}, "segregation_energy_eV_negative_if_bound": {"r²SCAN": -0.05, "PBEsol": -0.11, "RPBE": -0.1}, "easiest_top_over_the_lowest_state_in_the_perfect_crystal_eV": {"r²SCAN": 1.1, "PBEsol": 1.02, "RPBE": 1.13}, "easiest_direction_less_the_perfect_crystal_eV": {"r²SCAN": -0.92, "PBEsol": -1.08, "RPBE": -0.59}, "agreement": "The methods agree on the sign. In r²SCAN, PBEsol and RPBE the activation energy is lower along the interface. They span 0.49 eV, or 45% of the largest.", "with_the_segregation_energy_counted": {"about": "That difference plus the segregation energy is the change in the activation energy of the flux of Pd, while it's dilute and in equilibrium with the perfect crystal. A strongly bound one soon fills its sites, and then gains less.", "easiest_direction_less_the_perfect_crystal_eV": {"r²SCAN": -0.97, "PBEsol": -1.19, "RPBE": -0.69}, "agreement": "The methods agree on the sign. In r²SCAN, PBEsol and RPBE that flux has a lower activation energy along the interface. They span 0.50 eV, or 42% of the largest."}, "log10_rates": {"about": "The common logarithm of (kT/h) exp(−E/kT), per second, with that activation energy as E. The prefactor is assumed, and entropies and correlation are left out, so it may be off by a few powers of ten.", "at_100_C": {"easiest direction": {"r²SCAN": -2.6, "PBEsol": -2.2, "RPBE": -3.7, "spread": 1.5}, "perfect crystal": {"r²SCAN": -15.1, "PBEsol": -17.0, "RPBE": -11.7, "spread": 5.3}}, "at_400_C": {"easiest direction": {"r²SCAN": 4.5, "PBEsol": 4.8, "RPBE": 3.9, "spread": 0.9}, "perfect crystal": {"r²SCAN": -2.4, "PBEsol": -3.4, "RPBE": -0.5, "spread": 2.9}}}}, "structures": {"of": "Pd as an interstitial, or on a site beside an interstitial Cu atom, at the interface, relaxed in r²SCAN", "cell_A": [[8.849, 2.1896, 0.0], [-6.3207, 6.5687, 0.0], [0.0, 0.0, 24.7168]], "interface_at_z_A": 12.36, "symbols": "N N N N N N N N N Al Al Al Al Al Al Al Al Al Cu Cu Cu Cu Cu Cu Cu Cu Cu Cu Cu Cu Cu N N N N N N N N N Al Al Al Al Al Al Al Al Al N N N N N N N N N Al Al Al Al Al Al Al Al Al N N N N N N N N N Al Al Al Al Al Al Al Al Al Cu Cu Cu Cu Cu Cu Cu Cu Cu Cu Cu Cu Cu Cu Cu Cu Cu Cu Cu Cu Cu Cu Cu Cu Cu Cu Cu Cu Cu Cu Cu Cu Cu Cu Cu Cu Cu Cu Cu Cu Cu Cu Cu Cu Cu Cu Cu Cu Cu Cu Cu Cu Cu Cu Cu Cu Cu Cu Cu Cu Cu Cu Cu Cu Cu Cu Cu Cu Cu Cu Cu Cu Cu Cu Cu Pd", "lowest_form_A": [[-2.94, 5.58, 20.79], [-0.85, 3.39, 20.79], [-0.0, 6.32, 20.79], [1.27, 1.2, 20.8], [2.1, 4.13, 20.8], [2.95, 7.04, 20.79], [4.22, 1.95, 20.8], [5.05, 4.87, 20.79], [7.16, 2.67, 20.79], [-3.35, 7.28, 21.42], [-1.26, 5.09, 21.43], [-0.41, 8.02, 21.44], [0.83, 2.9, 21.42], [1.68, 5.84, 21.44], [2.53, 8.74, 21.44], [3.79, 3.66, 21.42], [-4.21, 4.38, 21.43], [6.73, 4.37, 21.43], [5.06, 5.32, 23.73], [-5.07, 5.36, 23.77], [-0.0, 0.98, 23.82], [-1.25, 3.17, 23.73], [-2.55, 5.35, 23.73], [2.51, 0.97, 23.88], [1.28, 3.16, 23.88], [0.02, 5.35, 23.77], [-1.28, 7.52, 23.82], [3.79, 3.14, 23.88], [2.55, 5.34, 23.82], [1.26, 7.53, 23.75], [6.32, 3.14, 23.77], [-3.43, 7.32, 13.38], [-1.3, 5.12, 13.23], [-0.48, 8.02, 13.31], [0.81, 2.93, 13.32], [1.64, 5.85, 13.25], [8.77, 2.2, 13.25], [3.75, 3.68, 13.29], [-4.27, 4.43, 13.3], [6.68, 4.4, 13.27], [-2.99, 5.62, 13.89], [-0.89, 3.41, 13.82], [-0.06, 6.34, 13.9], [1.2, 1.22, 13.89], [2.06, 4.14, 13.9], [2.9, 7.09, 13.89], [4.16, 1.97, 13.89], [5.01, 4.91, 13.83], [7.08, 2.7, 13.83], [-2.97, 5.6, 15.79], [-0.88, 3.42, 15.75], [-0.03, 6.32, 15.79], [1.22, 1.22, 15.8], [2.08, 4.15, 15.79], [2.9, 7.07, 15.78], [4.18, 1.96, 15.8], [5.02, 4.88, 15.76], [7.12, 2.68, 15.76], [-3.41, 7.31, 16.38], [-1.29, 5.1, 16.39], [-0.46, 8.04, 16.38], [0.8, 2.93, 16.38], [1.65, 5.85, 16.4], [2.48, 8.77, 16.39], [3.77, 3.67, 16.38], [4.6, 6.58, 16.37], [6.7, 4.39, 16.35], [-3.39, 7.3, 18.29], [-1.28, 5.1, 18.28], [-0.44, 8.03, 18.28], [0.82, 2.92, 18.29], [1.67, 5.84, 18.29], [2.5, 8.76, 18.29], [3.77, 3.65, 18.29], [4.62, 6.57, 18.28], [6.72, 4.38, 18.27], [-2.96, 5.59, 18.88], [-0.86, 3.4, 18.88], [-0.02, 6.32, 18.89], [1.25, 1.21, 18.89], [2.09, 4.14, 18.89], [2.93, 7.06, 18.89], [4.2, 1.95, 18.89], [5.04, 4.87, 18.88], [7.14, 2.68, 18.89], [6.37, 4.59, 1.11], [-3.76, 4.58, 1.12], [-5.04, 6.77, 1.18], [0.03, 2.41, 1.17], [-1.23, 4.6, 1.12], [-2.49, 6.77, 1.16], [2.57, 2.4, 1.21], [1.3, 4.61, 1.18], [0.05, 6.78, 1.16], [5.11, 2.39, 1.18], [3.84, 4.59, 1.17], [2.56, 6.78, 1.16], [7.62, 2.39, 1.16], [-1.2, 1.65, 3.2], [-2.46, 3.83, 3.18], [-3.72, 6.02, 3.21], [1.33, 1.65, 3.23], [0.06, 3.84, 3.21], [-1.19, 6.02, 3.2], [3.87, 1.64, 3.22], [2.6, 3.85, 3.23], [1.34, 6.03, 3.23], [6.4, 1.64, 3.22], [5.13, 3.84, 3.2], [3.87, 6.03, 3.21], [2.59, 8.22, 3.23], [-2.43, 5.27, 5.26], [2.63, 0.89, 5.27], [1.37, 3.1, 5.27], [0.1, 5.28, 5.28], [-1.16, 7.46, 5.27], [3.9, 3.09, 5.27], [2.63, 5.28, 5.28], [1.37, 7.47, 5.29], [6.43, 3.09, 5.26], [5.16, 5.27, 5.26], [-4.96, 5.28, 5.28], [0.11, 0.9, 5.28], [-1.16, 3.09, 5.27], [-1.13, 4.53, 7.33], [-2.39, 6.69, 7.3], [2.64, 2.34, 7.3], [1.38, 4.54, 7.35], [0.14, 6.72, 7.35], [5.23, 2.34, 7.29], [3.92, 4.5, 7.33], [2.66, 6.7, 7.35], [7.75, 2.33, 7.34], [6.47, 4.52, 7.32], [-3.67, 4.51, 7.32], [-4.91, 6.71, 7.34], [0.14, 2.35, 7.32], [0.12, 3.78, 9.43], [-1.07, 5.97, 9.43], [5.38, 1.07, 11.46], [2.63, 3.79, 9.42], [1.42, 5.97, 9.43], [6.58, 1.62, 9.42], [5.28, 3.8, 9.38], [3.96, 5.9, 9.4], [2.76, 8.1, 9.44], [-1.06, 1.59, 9.37], [-2.38, 3.74, 9.37], [-3.6, 5.9, 9.41], [1.4, 1.56, 9.41], [1.28, 2.96, 11.42], [-2.15, 5.04, 11.41], [0.2, 5.25, 11.48], [4.0, 3.22, 11.42], [2.64, 5.23, 11.47], [1.54, 7.4, 11.51], [-4.62, 4.97, 11.44], [0.11, 0.77, 11.42], [6.6, 4.46, 11.36], [2.78, 0.78, 11.45], [3.98, 1.61, 9.4]], "top_of_the_easiest_route_A": [[-2.94, 5.58, 20.79], [-0.85, 3.39, 20.79], [-0.0, 6.32, 20.79], [1.27, 1.2, 20.8], [2.1, 4.13, 20.8], [2.95, 7.04, 20.79], [4.22, 1.95, 20.8], [5.05, 4.87, 20.79], [7.16, 2.67, 20.79], [-3.35, 7.28, 21.42], [-1.26, 5.09, 21.43], [-0.41, 8.02, 21.44], [0.83, 2.9, 21.42], [1.68, 5.84, 21.44], [2.53, 8.74, 21.44], [3.79, 3.66, 21.42], [-4.21, 4.38, 21.43], [6.73, 4.37, 21.43], [5.06, 5.32, 23.73], [-5.07, 5.36, 23.77], [-0.0, 0.98, 23.82], [-1.25, 3.17, 23.73], [-2.55, 5.35, 23.73], [2.51, 0.97, 23.88], [1.28, 3.16, 23.88], [0.02, 5.35, 23.77], [-1.28, 7.52, 23.82], [3.79, 3.14, 23.88], [2.55, 5.34, 23.82], [1.26, 7.53, 23.75], [6.32, 3.14, 23.77], [-3.38, 7.29, 13.43], [-1.27, 5.13, 13.2], [-0.41, 8.01, 13.26], [0.83, 2.9, 13.32], [1.68, 5.81, 13.28], [8.85, 2.13, 13.24], [3.8, 3.63, 13.36], [-4.2, 4.36, 13.36], [6.73, 4.37, 13.29], [-2.95, 5.58, 13.92], [-0.87, 3.41, 13.82], [-0.0, 6.32, 13.88], [1.23, 1.2, 13.88], [2.1, 4.1, 13.89], [2.96, 7.02, 13.88], [4.23, 1.94, 13.91], [5.07, 4.84, 13.91], [7.17, 2.67, 13.81], [-2.94, 5.58, 15.81], [-0.85, 3.4, 15.76], [0.0, 6.31, 15.78], [1.25, 1.2, 15.79], [2.1, 4.12, 15.8], [2.95, 7.04, 15.79], [4.23, 1.93, 15.81], [5.06, 4.85, 15.81], [7.17, 2.66, 15.74], [-3.38, 7.29, 16.38], [-1.26, 5.09, 16.39], [-0.41, 8.02, 16.38], [0.83, 2.91, 16.37], [1.69, 5.82, 16.39], [2.52, 8.74, 16.38], [3.79, 3.64, 16.39], [4.63, 6.55, 16.39], [6.75, 4.36, 16.36], [-3.37, 7.29, 18.29], [-1.26, 5.1, 18.29], [-0.42, 8.02, 18.29], [0.84, 2.9, 18.29], [1.68, 5.83, 18.29], [2.52, 8.74, 18.29], [3.79, 3.64, 18.3], [4.64, 6.56, 18.29], [6.74, 4.36, 18.28], [-2.95, 5.58, 18.88], [-0.85, 3.39, 18.88], [0.0, 6.31, 18.89], [1.26, 1.2, 18.89], [2.1, 4.12, 18.89], [2.95, 7.04, 18.89], [4.22, 1.94, 18.89], [5.06, 4.86, 18.88], [7.16, 2.66, 18.89], [6.33, 4.61, 1.11], [-3.8, 4.61, 1.11], [-5.07, 6.8, 1.18], [-0.01, 2.43, 1.16], [-1.27, 4.62, 1.12], [-2.53, 6.8, 1.17], [2.53, 2.43, 1.2], [1.26, 4.63, 1.18], [0.01, 6.81, 1.15], [5.07, 2.42, 1.18], [3.8, 4.62, 1.16], [2.52, 6.81, 1.16], [7.58, 2.42, 1.15], [-1.27, 1.7, 3.19], [-2.53, 3.89, 3.18], [-3.79, 6.07, 3.2], [1.26, 1.7, 3.22], [-0.01, 3.89, 3.2], [-1.26, 6.07, 3.2], [3.8, 1.69, 3.22], [2.53, 3.9, 3.21], [1.26, 6.08, 3.21], [6.32, 1.7, 3.21], [5.06, 3.9, 3.2], [3.8, 6.08, 3.2], [2.52, 8.26, 3.21], [-2.53, 5.35, 5.27], [2.53, 0.97, 5.27], [1.27, 3.17, 5.26], [-0.0, 5.35, 5.27], [-1.27, 7.54, 5.26], [3.79, 3.17, 5.25], [2.53, 5.35, 5.25], [1.26, 7.54, 5.26], [6.32, 3.18, 5.24], [5.06, 5.36, 5.28], [-5.05, 5.35, 5.26], [0.0, 0.98, 5.25], [-1.27, 3.17, 5.26], [-1.28, 4.64, 7.33], [-2.55, 6.8, 7.33], [2.53, 2.43, 7.31], [1.27, 4.62, 7.33], [-0.01, 6.82, 7.31], [5.08, 2.46, 7.27], [3.78, 4.6, 7.32], [2.51, 6.79, 7.28], [7.59, 2.45, 7.28], [6.33, 4.64, 7.32], [-3.81, 4.62, 7.36], [-5.05, 6.79, 7.32], [0.01, 2.44, 7.3], [-0.04, 3.89, 9.35], [-1.27, 6.15, 9.37], [3.89, 1.79, 9.28], [2.48, 3.83, 9.48], [1.2, 6.08, 9.39], [6.37, 1.77, 9.34], [5.12, 3.96, 9.37], [3.69, 6.02, 9.34], [2.49, 8.24, 9.29], [-1.2, 1.72, 9.36], [-2.54, 3.92, 9.48], [-3.85, 6.05, 9.5], [1.26, 1.65, 9.35], [0.81, 2.93, 11.39], [-0.08, 5.26, 11.42], [1.27, 7.57, 11.43], [5.27, 1.24, 11.4], [4.03, 3.59, 11.44], [2.33, 5.36, 11.44], [-4.19, 4.04, 11.45], [0.82, -0.14, 11.45], [6.52, 4.49, 11.39], [3.95, -1.01, 11.44], [2.78, 1.3, 11.4]]}, "run_times": ["search for forms and paths on the learned potential PET-MAD, 27 runs (107 to 161 atoms): 2 to 4,101 s each on 8 vCPUs (AMD EPYC, Intel Xeon).", "search for forms and paths on the learned potential PET-MAD, 2 runs (159 to 161 atoms): 2,914 to 7,424 s each on 16 vCPUs (Intel Xeon).", "force constants on the learned potential PET-MAD, from which DFT's optimiser starts, 30 runs (159 to 161 atoms): 47 to 297 s each on 8 vCPUs (AMD EPYC, Intel Xeon).", "r²SCAN relaxations of forms, paths and saddles in the DFT code, 37 runs (159 to 161 atoms): 12 to 148 s each on one H100.", "r²SCAN single point, with a search for lower electronic states, in the DFT code, 27 runs (107 to 161 atoms): 36 to 65 s each on one H100.", "PBEsol stresses of the perfect crystal, for its lattice, in the DFT code (1 atoms): 4 s on 16 vCPUs (AMD EPYC).", "PBEsol single point, with a search for lower electronic states, in the DFT code, 14 runs (107 to 161 atoms): 23 to 39 s each on one H100.", "RPBE stresses of the perfect crystal, for its lattice, in the DFT code (1 atoms): 5 s on 16 vCPUs (AMD EPYC).", "RPBE single point, with a search for lower electronic states, in the DFT code, 14 runs (107 to 161 atoms): 24 to 40 s each on one H100.", "r²SCAN single point, with a search for lower electronic states, in the DFT code (160 atoms): 44 s on one H200.", "PBEsol single point, with a search for lower electronic states, in the DFT code (160 atoms): 29 s on one H200.", "RPBE single point, with a search for lower electronic states, in the DFT code (160 atoms): 29 s on one H200.", "r²SCAN relaxations of forms, paths and saddles in the DFT code, 8 runs (107 to 108 atoms): 145 to 521 s each on 8 vCPUs (AMD EPYC, AMD EPYC 9755, Intel Xeon)."]}